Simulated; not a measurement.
{"material": "amorphous In₆₈Sn₃₂ oxide", "nominal_atomic_percent": {"In": 25.56, "O": 62.41, "Sn": 12.03}, "how_its_cells_were_made": "The learned potential PET-MAD-S 1.6 cooled 6 melts of about 100 atoms (starting temperature 3600 to 4000 K) at 79 to 260 K/ps, with its pressure corrected to DFT's, to 45% of their starting temperature, and then to 300 K in a few ps. VASP, in r²SCAN+rVV10 without spin, then relaxed each glass's atoms and volume at 0 K. Springs kept the hot anions from pairing. So fast a quench leaves more disorder than a real glass has, and the composition may really crystallise or unmix.", "cell": "Number 4 of 6. One cell's values scatter about the glass's.", "atoms_in_the_cell": {"In": 24, "O": 60, "Sn": 12}, "structure": {"method": "A learned potential's quench, last relaxed in r²SCAN+rVV10 by our DFT code.", "cubic_cell_side_angstrom": 10.727, "positions_angstrom": {"In": [[6.41, 3.3, 9.36], [9.04, 9.23, 5.05], [4.08, 2.96, 6.92], [7.34, 8.93, 0.41], [5.29, 6.69, 2.01], [10.1, 6.68, 10.05], [2.51, 4.99, 8.9], [9.68, 0.93, 8.21], [5.59, 6.22, 8.89], [6.7, 6.6, 5.34], [6.14, 9.51, 3.35], [8.71, 1.42, 4.07], [3.48, 9.91, 1.35], [3.26, 5.55, 4.2], [3.8, 1.07, 4.02], [5.01, 0.1, 8.94], [8.42, 4.04, 6.93], [1.33, 8.91, 3.94], [0.29, 6.94, 6.48], [9.17, 7.19, 2.63], [0.54, 1.15, 2.37], [4.21, 3.73, 1.14], [10.61, 9.87, 10.65], [2.58, 8.34, 8.93]], "O": [[0.35, 3.14, 1.45], [7.21, 4.95, 8.28], [0.2, 1.52, 6.63], [3.62, 9.79, 10.01], [2.16, 3.83, 7.18], [8.52, 2.58, 8.84], [8.19, 2.15, 6.02], [10.29, 4.76, 6.35], [8.14, 7.69, 6.33], [9.44, 8.23, 0.78], [3.18, 1.28, 8.19], [9.87, 0.96, 0.71], [5.82, 1.84, 7.92], [10.36, 7.64, 4.44], [4.1, 2.99, 3.1], [6.02, 4.77, 2.62], [10.07, 10.55, 3.63], [1.12, 8.2, 10.43], [5.31, 8.65, 1.53], [4.95, 7.03, 4.16], [4.53, 4.39, 8.46], [7.61, 10.35, 2.02], [7.36, 6.84, 1.39], [1.8, 0.48, 0.69], [2.53, 1.69, 5.59], [5.84, 4.99, 0.06], [6.46, 10.71, 10.4], [8.89, 5.04, 2.85], [7.34, 10.6, 4.72], [0.93, 10.67, 8.77], [4.92, 0.42, 2.33], [7.79, 2.86, 0.7], [7.07, 2.25, 3.1], [1.49, 4.49, 4.3], [9.14, 4.91, 10.69], [2.77, 3.34, 10.42], [8.74, 10.34, 6.87], [9.85, 7.54, 8.22], [2.42, 8.29, 2.18], [7.25, 4.63, 5.23], [5.24, 7.11, 6.91], [8.9, 9.96, 9.44], [2.14, 0.04, 3.23], [1.09, 5.52, 10.35], [2.39, 7.32, 5.03], [6.23, 9.86, 7.5], [3.26, 9.47, 7.23], [6.95, 7.78, 9.39], [7.6, 8.0, 3.82], [0.48, 6.27, 2.18], [4.5, 9.77, 4.69], [1.94, 6.75, 7.73], [10.48, 2.66, 4.01], [5.35, 1.84, 5.38], [5.28, 2.24, 0.14], [3.59, 6.75, 10.06], [0.8, 9.43, 5.95], [4.5, 4.43, 5.39], [3.41, 5.61, 2.0], [0.34, 2.53, 9.25]], "Sn": [[6.58, 1.2, 1.3], [2.05, 6.75, 0.92], [6.8, 0.75, 6.45], [7.55, 4.83, 1.25], [9.69, 2.9, 10.62], [4.02, 8.22, 5.83], [5.87, 3.5, 4.19], [0.87, 3.22, 5.82], [0.05, 4.44, 2.89], [8.08, 8.73, 8.03], [2.01, 1.61, 9.79], [1.78, 0.2, 6.86]]}}, "density": {"method": "The volume that VASP's r²SCAN+rVV10 gave after the learned potential's quench.", "known_error": "It was 4% from the measured density (root mean square) in 45 oxide glasses and dense films.", "g_per_cm3": 6.92}, "thermal_conductivity": {"method": "Calculated by the harmonic theory of Allen and Feldman, in r²SCAN+rVV10 without spin, by our plane-wave PAW DFT code. That relaxed the cell's atoms again at its volume, to 0.003 eV/Å, and found its force constants by perturbation theory, at 500 eV and Γ. They were interpolated to 4×4×4 wavevectors, with the long-ranged forces of the Born charges. A mode's diffusivity sums its couplings to the others by the heat flux, and we gave that sum's delta function a Gaussian's standard deviation of 1.1 meV, which is four spacings of the lower half of the modes. The modes have Bose–Einstein statistics, and the structure is frozen at every temperature. Anharmonicity, the long free paths of sound waves, any electrons' heat and a film's interfaces are left out.", "known_error": "It usually reads low, and it failed its check on films. For about 55 bulk oxide glasses at room temperature, it gave a median 0.8 of the measured value, and 0.65 to 1.1 for eight in ten. About a quarter of those were measured as diffusivities, which we multiplied by our own heat capacities. For 19 oxide and nitride films the median was 0.8 too, but that range was 0.5 to 1.6, and it predicted the changes between one laboratory's films no better than assuming none. In–Zn and In–Ga–Zn oxides read 0.45 to 0.75, and no oxide of Hf or Zr could be checked. Other temperatures are nearly unchecked, and the cold values can be much lower still, as Si₃N₄'s was at 100 K.", "at_300_k_w_per_m_k": 0.831, "along_x_y_and_z_at_300_k_w_per_m_k": [0.814, 0.808, 0.87], "by_temperature_w_per_m_k": {"100 K": 0.458, "150 K": 0.608, "200 K": 0.712, "250 K": 0.782, "300 K": 0.831, "400 K": 0.889, "500 K": 0.92, "600 K": 0.939}}, "dielectric_response": {"method": "Perturbation theory in r²SCAN+rVV10 by our DFT code, on a shifted 2×2×2 mesh, with the ions' part from the harmonic modes at Γ. One soft mode can dominate that part in a cell.", "known_error": "These weren't themselves checked against measurements. In 356 oxide cells both constants were a median 2% above those of a method in VASP, whose static constant erred by about 25% against measured oxides. That one was 1.6 to 1.8 times too high for five of nine films with much La or Zr, and only 0.4 to 0.6 of the four highest measured constants, those of Nb₂O₅, SrTa₂O₆, LaLuO₃ and a bismuth borate.", "electronic_dielectric_constant": 4.53, "static_dielectric_constant": 16.2, "mean_born_charges_e": {"In": 3.36, "O": -2.14, "Sn": 4.01}}, "notes_on_the_results": {"remarks": ["3 of the 6 melts showed Bragg peaks at first, and ended amorphous only when cooled again, faster."]}, "run_times": ["r²SCAN+rVV10 relaxation, perturbation theory with a field and Allen–Feldman sums in our DFT code (96 atoms): 604 s on 16 vCPUs (AMD EPYC)."]}